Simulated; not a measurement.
{"formula": "Ti2MnCoPt2Al2", "space_group": "P-4m2", "property": "magnetic ground state among collinear orders", "method": {"name": "r²SCAN", "program": "dft", "known_error": "On metals of V to Ni other than oxides and halides in our tests, it told rightly whether a magnet has a net moment or is an antiferromagnet in 82 of 96, made strong magnets' net moments 14% too large on average, and gave moments to 13 of 22 that have no magnetic order. Its competing phases and elements may have used any of our builds. Put on one zero, their energies agreed within 0.13 meV per atom in nine of ten, but about one magnetic run in fifty ended in another state."}, "notes": ["The moments are spins alone, and a site's is that within a sphere whose radius is about 0.4 of its atom's shortest bond.", "The values with spin–orbit coupling rest on a further run, with no atom moved and the spins started along c. All the others leave it out.", "r²SCAN puts the magnetic metals Cr, Fe and Co too low in energy beside many of their compounds, so one that has been made can seem unstable, most of all where that element is among its competing phases.", "Plain r²SCAN's moments in the antiferromagnetic metals that we tested were about right where the measured ones are large, but 1 to 2 μB too high where those are about 2 μB or less. Plain r²SCAN also gives moments, small or large, to many metals that have no magnetic order."], "caution": "Some of these results are doubtful; see the notes after them.", "structure": {"cell": {"a": 4.259, "c": 6.082}, "sites": [["Ti", "2g", 0, 0.5, 0.2478], ["Mn", "1a", 0, 0, 0], ["Co", "1c", 0.5, 0.5, 0.5], ["Pt", "1b", 0.5, 0.5, 0], ["Pt", "1d", 0, 0, 0.5], ["Al", "2g", 0, 0.5, 0.7487]], "relaxed_in": "r²SCAN", "starting_structure": "a calculated one from the Open Quantum Materials Database"}, "values": {"magnetic_order": "antiferromagnetic", "kind_of_order_is_decided_in_this_method": true, "net_moment_μB_per_formula_unit": 0.0, "site_moments_μB": {"Co": [1.65, -1.65]}, "with_spin_orbit": {"sizes_of_spin_moments_μB": {"Co": 1.65}}, "without_it_on_the_same_k_points": {"sizes_of_spin_moments_μB": {"Co": 1.65}}, "list_of_orders": [{"order": "the ground state's order (spins opposed in all of the Co–Co pairs at 4.27 Å and 1/3 at 6.04 Å)", "energy_meV_per_magnetic_atom": -8.8}, {"order": "parallel spins", "energy_meV_per_magnetic_atom": 0}, {"order": "spins opposed in none of the Co–Co pairs at 4.27 Å and 1/3 at 6.04 Å", "energy_meV_per_magnetic_atom": 4.2}, {"order": "spins opposed in half of the Co–Co pairs at 4.27 Å and all at 6.04 Å", "energy_meV_per_magnetic_atom": 4.6}]}, "ground_state": {"method": "r²SCAN", "program": "dft", "energy_above_hull_meV_per_atom": 28}, "notes_on_the_results": {"notes": ["By their coarse meshes of k-points, the list's energies can be several meV off.", "Spins are opposed in all of the Co–Co pairs at 4.26 Å and in none at 6.02 Å. The spins form alternating (111) layers, 2.7 Å apart.", "This is the lowest state found from 12 collinear starts. The list's distances and energies, per Co, are from rougher runs with fewer k-points, on the structure relaxed from parallel spins. With the two compared states relaxed and with the full k-points, this state lies 9.3 meV per Co below parallel spins. The list leaves out further states, from +7.7 up."]}}